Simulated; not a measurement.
{"formula": "Ca4In3", "space_group": "R-3", "property": "plasma frequency and Fermi velocity", "method": {"name": "r²SCAN", "program": "The DFT code and BoltzTraP2 26.3.1", "known_error": "In our tests on 28 metals, its plasma frequencies missed the measured ones by 13% in the median and were mostly too high, most of all in the magnets Fe and FeSn, at 1.7 and 2.6 times the measured."}, "notes": ["BoltzTraP2 interpolated the bands from 1853 irreducible k-points. The sums over the Fermi surface are at 300 K, without spin–orbit coupling. The plasma frequency is Drude's, unscreened. All electrons are taken to have one mean free path λ, which isn't calculated. Correlations that make electrons heavier are left out."], "values": {"plasma_frequency_eV": 2.73, "rms_fermi_velocity_1e5_m_per_s": 4.23, "resistivity_times_mean_free_path_1e-16_ohm_m2": 30.1, "lowest_plasma_frequency_eV": 2.71, "highest_plasma_frequency_eV": 2.74, "resistivity_times_mean_free_path_along_best_axis_1e-16_ohm_m2": 30.1, "resistivity_times_mean_free_path_along_worst_axis_1e-16_ohm_m2": 30.1}, "structure": {"cell": {"a": 14.635, "c": 6.688}, "sites": [["Ca", "3a", 0, 0, 0], ["Ca", "3b", 0, 0, 0.5], ["Ca", "18f", 0.0513, 0.2529, 0.1663], ["In", "18f", 0.0459, 0.2209, 0.6719]], "relaxed_in": "r²SCAN", "starting_structure": "a calculated one from the Alexandria database"}, "ground_state": {"method": "r²SCAN", "program": "dft", "energy_above_hull_meV_per_atom": 24, "magnetic_order": "none"}, "notes_on_the_results": {"notes": ["The plasma frequency is 2.74 eV in the ab plane and 2.71 along c, with a root mean square of 2.73. On their own k-mesh, these sums have 0.47 states per eV and atom at the Fermi level."]}, "run_times": {"this_property": ["r²SCAN single point with band energies, 9 runs (14 atoms, 128 k-points): from 12 s (bands at 32 k-points) to 89 s (bands at 1,853 k-points) on 16 vCPUs (AMD EPYC), summing to 5.1 min.", "BoltzTraP2, band interpolation and Boltzmann transport, 5 runs (14 atoms, 7 bands): from 2 s (32 irreducible k-points) to 15 s (1,853 irreducible k-points) on 4 vCPUs (AMD EPYC), summing to 29 s.", "Together these used 83 vCPU-minutes."]}}